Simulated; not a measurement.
{"formula": "BaAg2S2", "space_group": "P-3m1", "property": "point defect", "of": {"defect": "F on S's site"}, "method": {"name": "r²SCAN supercell at one k-point, searched from several starting structures in PBEsol, corrected for its size, and set against HSE06's band edges", "program": "VASP 6.6.1, with our DFT code for the band edges and the permittivity, and pydefect 0.10.1 for the correction"}, "notes": ["Charges from +1 to −1 were calculated, in a supercell of 50 atoms whose images lie 10.5 Å apart. There, at one mean-value k-point, away from Γ, VASP relaxed 13 defect structures with PBEsol, and then, with r²SCAN, the best at each charge that the defect held. A relaxation stops, often at its first step in the second functional, once it is predicted to gain under 4 meV more in the first or 8 meV in the second, and that gain is counted. One that runs out of steps may have up to 50 meV left. The size correction (after Kumagai and Oba) uses a static permittivity of 13.4 to 15.9 by axis.", "F₂ is taken as no richer than at 1000 K and 1 bar, and all else is at 0 K.", "The remaining notes are on the crystal's structure and ground state.", "A real form can lie above another if it is made at high pressure or temperature. DFT can also misrank two forms, as r²SCAN puts rutile above anatase, and hcp Co above bcc.", "r²SCAN puts Cu's and Ag's filled d levels too high, so such a compound's gap is typically 0.6 to 1.1 eV too narrow, and can close."], "caution": "Some of these results are doubtful; see the notes after them.", "values": {"host_band_gap_eV": 1.97, "stable_charges": [1, -1], "further_charges_may_be_stable": true, "transition_levels": [{"charges": "+1/-1", "above_valence_band_eV": 1.87, "below_conduction_band_eV": 0.1}], "formation_energy_with_fermi_level_at_valence_band_top_eV": {"+1": 0.12, "-1": 3.85}, "formation_energy_with_fermi_level_in_mid_gap_eV": 1.1, "growth_for_these_energies": {"favours_the_defect": "most", "chemical_potentials_from_elements_at_0_K_eV": {"F": -4.24, "S": -0.44}, "in_equilibrium_with": ["the phases into which the crystal would decompose, in its place", "elemental Ag", "solid BaS from the Materials Project", "solid BaAg₈S₅ from the Materials Project", "solid BaAgSF from the Materials Project"]}}, "structure": {"cell": {"a": 4.385, "c": 7.241}, "sites": [["Ag", "2d", "1/3", "2/3", 0.3764], ["Ba", "1a", 0, 0, 0], ["S", "2d", "1/3", "2/3", 0.7441]], "relaxed_in": "r²SCAN", "starting_structure": "a measured one from the Crystallography Open Database"}, "ground_state": {"method": "r²SCAN", "program": "our DFT code", "energy_above_hull_meV_per_atom": 26, "magnetic_order": "none"}, "notes_on_the_results": {"notes": ["Aligned by the mean electrostatic potential, HSE06's valence-band top lies 0.47 eV below r²SCAN's, and its conduction-band bottom 0.19 eV above r²SCAN's, whose gap is 1.31 eV with the supercell's settings. Unless it is said below, a deep level stays put while those edges move, so its depth changes by that edge's shift.", "The level (+1/−1) takes more than one electron at once, but there the charge 0 lies 0.09 eV higher by a hydrogen-like estimate, so near that a negative U isn't shown.", "At a charge of +1, it has 3 Ba at 2.59 Å, where S had 4 Ag at 2.67 Å and 3 Ba at 3.14 Å (of which 4 Ag are now 3.81 to 3.96 Å away), and lies 0.9 Å off the site, and 3 Ag atoms have moved 0.8 Å away from the defect's site. At a charge of −1, it has 3 Ba at 2.48 Å, where S had 4 Ag at 2.67 Å and 3 Ba at 3.14 Å (of which 4 Ag are now 3.50 to 3.62 Å away), and lies 1.6 Å off the site, and one Ag atom has moved 0.8 Å towards the defect's site.", "These energies put the crystal 7 meV per atom above its competing phases of other formulas, which is within the functional's error, so it is taken as level with them, which narrows the chemical potentials' range or fixes them.", "The level (+1/−1) lies so near the conduction-band bottom that the charge −1 may not be stable. Only the nearest neighbours are listed, so longer bonds may be left out.", "The remaining notes are on the crystal's structure and ground state.", "The crystal lies 26 meV per atom above another structure of this formula, one from our own calculations in space group R-3."], "on_the_method": {"known_error": "Twenty donors' levels were 0.15 eV from measured ones on average, but the seven deeper than 0.1 eV were 0.4 off and the worst 1.4; formation energies were 0.5 eV off for Schottky and Frenkel pairs, nearly all in halides, and a like calculation of neutral oxygen vacancies was 0.8 eV off."}}, "run_times": {"this_property": ["Our DFT code, r²SCAN single point (5 atoms, 108 k-points): 7 s on 4 vCPUs (Intel Xeon).", "Our DFT code, HSE06 single point (5 atoms, 144 k-points): 25 s on 16 vCPUs (Intel Xeon).", "Our DFT code, r²SCAN single point with band energies (5 atoms, 196 k-points, bands at 4 k-points): 9 s on 4 vCPUs (Intel Xeon).", "Our DFT code, r²SCAN DFPT Γ-point phonons, permittivity and Born charges with their ground state (5 atoms, 240 k-points, further k-points of its own for the field's response): 23 s on 16 vCPUs (AMD EPYC).", "pydefect, finite-size charge corrections, 12 runs: 2 to 4 s each on 4 vCPUs, summing to 31 s.", "Its runs, timed or not, include those on the perfect crystal, and any on an element, but not those behind its hull of competing phases."]}}